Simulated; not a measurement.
{"formula": "Cu2HgMnSe4", "space_group": "I-42m", "property": "relaxed structure and formation energy", "method": {"name": "r²SCAN", "program": "dft", "known_error": "On magnetic metals in our tests, it missed measured formation enthalpies by 0.08 eV per atom and volumes by 2% on average. Its competing phases and elements may have used any of our builds. Put on one zero, their energies agreed within 0.13 meV per atom in nine of ten, but about one magnetic run in fifty ended in another state."}, "notes": ["A learned potential took the relaxation's first steps, and DFT finished it. No distortion of lower symmetry was looked for, except any that an order of spins or orbitals brings, so the crystal may be unstable against one.", "The values with spin–orbit coupling rest on a further run, with no atom moved and the spins started along c. All the others leave it out.", "The hull is built from a list of measured and predicted phases of these elements, in the same method. Most of those were relaxed by a learned potential and then loosely by DFT, which in a few left the potential's cell as it was.", "In our tests the cohesive energies of 22 transition metals missed by 0.4 eV per atom on average, and a compound carries its elements' errors in proportion.", "The states at the Fermi level are averaged over about 0.1 eV.", "Our list of phases has no other structure of this formula, so none was compared.", "Without a U, r²SCAN can turn an insulating sulfide or selenide with moments into a metal, as r²SCAN did GaV₄S₈ in our tests, though most such metals had no gap in HSE06 either.", "r²SCAN can give a metal moments that are too large, or that the real one lacks, and can choose the wrong order."], "structure": {"cell": {"a": 5.704, "c": 11.361}, "sites": [["Cu", "4d", 0, 0.5, 0.25], ["Hg", "2a", 0, 0, 0], ["Mn", "2b", 0, 0, 0.5], ["Se", "8i", 0.2319, 0.2319, 0.362]], "relaxed_in": "r²SCAN", "before_relaxation": {"source": "a calculated one from the Alexandria database", "space_group": "I-42m", "cell": {"a": 5.751, "c": 11.343}, "sites": [["Cu", "4d", 0, 0.5, 0.25], ["Hg", "2a", 0, 0, 0], ["Mn", "2b", 0, 0, 0.5], ["Se", "8i", 0.2256, 0.2256, 0.3633]]}}, "values": {"formation_energy_eV_per_atom": -0.37, "energy_above_hull_meV_per_atom": 40, "cohesive_energy_eV_per_atom": 3.07, "band_gap_eV": 0.0, "states_at_fermi_level_per_eV_per_atom": 0.37, "unenhanced_sommerfeld_coefficient_mJ_per_K2_per_mol_of_atoms": 0.87, "density_g_per_cm3": 6.28, "volume_Å3_per_atom": 23.1, "magnetic_order": "ferrimagnetic", "kind_of_order_is_decided_in_this_method": true, "net_moment_μB_per_formula_unit": 3.0, "formation_energy_with_spin_orbit_eV_per_atom": -0.374, "band_gap_with_spin_orbit_eV": 0.0, "states_at_fermi_level_with_spin_orbit_per_eV_per_atom": 0.38, "dimensions_of_bonding": 3, "is_polar": false, "nearest_neighbours_Å": {"Cu–Se": 2.39, "Mn–Se": 2.44, "Hg–Se": 2.67}, "neighbours": {"Cu": "4 Se at 2.39 Å [CuSe₄ tetrahedron, angles 106 to 116°]", "Hg": "4 Se at 2.67 Å [HgSe₄ tetrahedron]", "Mn": "4 Se at 2.44 Å [MnSe₄ tetrahedron, angles 100 to 114°]", "Se": "2 Cu at 2.39 Å, 1 Mn at 2.44 Å and 1 Hg at 2.67 Å"}, "lowest_mixture_of_other_formulas": [{"formula": "CuMn2Se4", "space_group": "Fd-3m", "share_of_atoms": 0.438, "formation_energy_eV_per_atom": -0.651, "structure_is_by_analogy": true}, {"formula": "Cu3Se2", "space_group": "P-42_1m", "share_of_atoms": 0.312, "formation_energy_eV_per_atom": -0.191, "structure_is_from": "the Materials Project"}, {"formula": "HgSe", "space_group": "P3_221", "share_of_atoms": 0.25, "formation_energy_eV_per_atom": -0.261, "structure_is_from": "the Materials Project"}], "energy_above_that_mixture_meV_per_atom": 40}, "notes_on_the_results": {"notes": ["Through its 4 Se, Cu shares corners with 4 Cu (Cu–Se–Cu 115°), 4 Hg and 4 Mn. Through its 4 Se, Hg shares corners with 8 Cu and 4 Mn. Through its 4 Se, Mn shares corners with 8 Cu and 4 Hg.", "The formation energy is relative to fcc Cu, solid Hg, antiferromagnetic δ-Mn (lower in r²SCAN than its usual form) and trigonal Se.", "The HgSe in the mixture lies 5 meV per atom below its usual form, which is in space group F-43m (COD 9000047)."]}, "run_times": {"relaxation_and_ground_state": ["The learned potential PET-OMat, first guess at the structure, which DFT may not use (8 atoms): 6 s on 4 vCPUs (AMD EPYC).", "r²SCAN single point, 9 runs (spin-polarised): from 15 s (8 atoms, 75 k-points, light settings) to 76 s (8 atoms, 432 k-points) on 4 vCPUs (Intel Xeon), summing to 5.8 min.", "r²SCAN single point, 4 runs (spin-polarised): from 19 s (16 atoms, 108 k-points, light settings) to 88 s (32 atoms, 128 k-points, light settings) on 16 vCPUs (Intel Xeon), summing to 2.9 min.", "r²SCAN relaxation, 4 runs (spin-polarised): from 28 s (8 atoms, 200 k-points, 5 steps) to 72 s (16 atoms, 128 k-points, 5 steps) on 16 vCPUs (Intel Xeon), summing to 3.0 min.", "r²SCAN single point with band energies, 2 runs (8 atoms, 432 k-points, spin-polarised): 22 s (bands at 12 k-points) and 55 s (bands at 183 k-points) on 16 vCPUs (Intel Xeon).", "r²SCAN single point with density of states (8 atoms, 5×5×5 k-mesh, 10×10×10 k-mesh for the density of states, spin-polarised): 46 s on 16 vCPUs (Intel Xeon).", "r²SCAN+SOC single point with density of states (8 atoms, 5×5×5 k-mesh, 10×10×10 k-mesh for the density of states): 79 s on 16 vCPUs (Intel Xeon).", "Together these used 2.9 vCPU-hours."]}}